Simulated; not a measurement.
{"formula": "Zr6Pt2P", "space_group": "P-62m", "property": "optical response and colour of a metal", "method": {"name": "r²SCAN", "program": "dft", "known_error": "In our tests on 21 metals, its reflectance near 633 nm missed the measured one by 4 percentage points in the median, but by 19 to 28 in copper, TiN and AuAl₂, and in an earlier test by 38 in VN."}, "notes": ["The spectrum is that of independent particles, without local fields or spin–orbit coupling. The free electrons' damping isn't calculated, but taken as 0.1 eV. The transitions between bands are smeared by 0.1 eV, and their lifetimes, which would smooth peaks and dips, are left out.", "A reflectance is a flat surface's at normal incidence, and the colour is that of its mirror reflection in daylight. They and ε are means over polarisations. The film is free-standing and has that mean ε, and the sunlight is AM1.5G. The sphere is far smaller than the wavelength, and a value for a range is a mean over photon energy.", "The lowest plasmon is taken as the first energy at which ε₁ rises through zero with an ε₂ under 2, or under 5 if that zero is sharp. The strongest peak of energy loss can lie far higher."], "values": {"unscreened_plasma_energy_of_free_electrons_eV": 2.25, "least_unscreened_plasma_energy_over_polarisations_eV": 1.79, "polarisation_of_plasmon_and_onset": "along c", "lowest_plasmon_eV": 7.26, "interband_onset_eV": null, "reflectance_percent": {"450 nm": 48, "550 nm": 54, "633 nm": 61, "650 nm": 62}, "permittivity_at_633_nm": {"ε1": -7.1, "ε2": 20}, "interband_ε2": {"0.5 eV": 128, "0.75 eV": 69, "1 eV": 45, "1.25 eV": 34, "1.5 eV": 33, "2 eV": 19, "3 eV": 12, "5 eV": 12}, "plasmonic_quality_−ε1/ε2_at_633_nm": 0.36, "colour_CIELAB": {"L*": 79, "a*": 2, "b*": 7, "C*": 8}, "sunlight_absorbed_by_an_opaque_piece_percent": 39, "daylight_through_a_10_nm_film_percent": 27, "width_of_hyperbolic_range_eV": 0.0, "absorption_of_a_small_sphere_in_water_um2_per_um3": {"400 to 700 nm": 18, "700 to 1350 nm": 4.4}, "mean_interband_ε2_from_800_to_2500_nm": 54}, "structure": {"cell": {"a": 7.36, "c": 3.805}, "sites": [["Zr", "3f", 0.2581, 0, 0], ["Zr", "3g", 0.6023, 0, 0.5], ["Pt", "2c", "1/3", "2/3", 0], ["P", "1b", 0, 0, 0.5]], "relaxed_in": "r²SCAN", "starting_structure": "a calculated one from the Alexandria database"}, "ground_state": {"method": "r²SCAN", "program": "dft", "energy_above_hull_meV_per_atom": 74, "magnetic_order": "none"}, "notes_on_the_results": {"notes": ["The free electrons' plasma energy is 2.25 eV (1.8 across c and 3.0 along c). The plasmon is given for light polarised along c, where the crystal conducts best. That polarisation's ε₁ first rises through zero at 2.41 eV, but with an ε₂ of 12 that is too damped to count as a plasmon. The lowest zero that is sharp, or has little loss, is the plasmon at 7.26 eV. By axis, the lowest plasmons are: none under 8 eV (a zero at 3.06 eV is too damped) across c and 7.26 eV (a zero at 2.41 eV is too damped) along c.", "Up to 8 eV, the mean ε₂ of the transitions between bands has a local peak of 16 at 3.8 eV. For light polarised along c, the ε₂ of the transitions between bands is already over 1 at 0.3 eV, the lowest energy that is looked at, so no onset is given. A clear window, in which it stays under 1 just above the plasmon, is looked for only where the plasmon lies under 5 eV.", "At 633 nm, depending on the polarisation, it reflects 63% across c and 56% along c, a contrast of 7 points.", "Between 0.5 and 5 eV, a small sphere of it in water absorbs with its most prominent peak at 3.16 eV, where its cross-section for each volume is 28 μm² per μm³ and ε is −0.30 + 11i for the polarisation that absorbs most. By 5 eV that cross-section has risen further, to 46. The sphere's plasmon needs ε₁ near −3.5 and a small ε₂.", "From 2.42 eV to 2.99 eV, ε₁ is negative for one polarisation and positive for another, and that is the widest of several such stretches. But to count as hyperbolic it has to be larger in size than ε₂ in both, and no such range is 0.05 eV wide. Within that stretch it comes nearest at 2.55 eV, where ε is −3.6 + 14i across c and 2.8 + 10i along c."]}, "run_times": {"this_property": ["r²SCAN single point with independent-particle optics (9 atoms, 432 k-points, 150 bands, k·p interpolation between the k-points): 93 s on 4 vCPUs (AMD EPYC)."]}}